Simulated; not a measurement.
{"formula": "Ca5MnSe6", "space_group": "C2/m", "property": "refractive index and optical absorption", "method": {"name": "r²SCAN+rVV10 by independent particles, moved to HSE06's gap, without excitons, local fields, phonons or spin–orbit coupling", "program": "dft", "known_error": "We have no test on magnets, and in our tests on 54 other crystals with direct gaps over 1.2 eV, it missed the refractive index measured below the gap by 3% on average."}, "notes": ["In a magnet one shift for all transitions is crude, and those within an ion's own shell, which colour many such crystals, are missing.", "The onsets share the error of HSE06's gap. In our tests on eight chalcogenides of divalent manganese, HSE06 missed the measured gap by 0.3 eV on average, and was about 1 eV too narrow in the one oxide.", "The remaining notes are on the crystal's structure and ground state.", "Without a U, the gap in r²SCAN+rVV10 of a compound with moments on an open d shell can be several times too narrow.", "r²SCAN+rVV10 can choose the wrong magnetic order, or give one to a crystal that really has none."], "values": {"refractive_index_at_long_wavelengths": 2.29, "electronic_permittivity": 5.26, "refractive_index_at_589_nm": 2.4, "birefringence_at_long_wavelengths": 0.003, "birefringence_at_589_nm": 0.004, "abbe_number": 16, "onset_of_direct_absorption_at_1_per_μm_eV": 3.7, "onset_above_band_gap_eV": 0.73, "onset_of_direct_absorption_at_10_per_μm_eV": 4.23, "direct_absorption_at_589_nm_per_μm": 0, "efficiency_of_an_ideal_solar_cell_0.5_μm_thick_by_direct_absorption_percent": 1.0}, "structure": {"cell": {"a": 7.141, "b": 12.372, "c": 7.139, "beta": 109.48}, "sites": [["Ca", "2a", 0, 0, 0], ["Ca", "4g", 0, 0.3321, 0], ["Ca", "4h", 0, 0.1663, 0.5], ["Mn", "2d", 0, 0.5, 0.5], ["Se", "4i", 0.2598, 0, 0.742], ["Se", "8j", 0.2421, 0.3389, 0.7432]], "relaxed_in": "r²SCAN+rVV10", "starting_structure": "a calculated one from the Alexandria database"}, "ground_state": {"method": "r²SCAN+rVV10", "program": "dft", "energy_above_hull_meV_per_atom": 33, "magnetic_order": "antiferromagnetic"}, "notes_on_the_results": {"notes": ["Every transition is moved up by 0.80 eV, which makes the least direct gap 3.20 eV, as in HSE06. The band gap in HSE06 is 2.97 eV, and without phonons nothing is absorbed between the two.", "The transition across r²SCAN+rVV10's least direct gap is forbidden or nearly so: its Kane energy 2|p|²/m is under 0.01 eV. The first transition at that point whose mean Kane energy is 1 eV or more lies 1.01 eV higher.", "Direct absorption that is under 1 per μm, but can still matter in a thick piece, begins at the least direct gap of 3.20 eV.", "Some polarisation reaches 1 per μm at 3.49 eV, and at 3.83 eV all of them do, a spread of 0.34 eV. The first polarisation lies along c and the last nearly perpendicular to the bc plane, 79° apart.", "Up to 10 eV, the mean ε₂, smoothed by 0.1 eV, has peaks of 5.7 at 4.5 eV and 8.8 at 6.8 eV.", "Sunlight (AM1.5G) offers 2.0 mA/cm² above the band gap of 2.97 eV, of which a film 500 nm thick on a mirror, with no reflection at its front, absorbs 0.4 by direct transitions. With only the radiative loss of a perfect absorber with that gap, a film's efficiency would be 1.0%.", "The remaining notes are on the crystal's structure and ground state.", "The spins lie 7.1 Å or more apart and hardly couple, so they would be paramagnetic at all but the lowest temperatures."]}, "run_times": {"this_property": ["HSE06 single point with band energies (24 atoms, 12 k-points, bands at 4 k-points, spin-polarised): 55 s on 32 vCPUs (AMD EPYC).", "r²SCAN+rVV10 single point with independent-particle optics, 2 runs (24 atoms, 80 k-points, spin-polarised): 77 s (1 k-point for the optics, 102 empty bands) and 55 min (169 empty bands, k·p interpolation between the k-points) on 16 vCPUs (AMD EPYC).", "Together these used 15 vCPU-hours."]}}